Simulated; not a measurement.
{"formula": "Hf4CuP", "space_group": "P4/mcc", "property": "optical response and colour of a metal", "method": {"name": "r²SCAN", "program": "dft", "known_error": "In our tests on 21 metals, its reflectance near 633 nm missed the measured one by 4 percentage points in the median, but by 19 to 28 in copper, TiN and AuAl₂, and in an earlier test by 38 in VN."}, "notes": ["The spectrum is that of independent particles, without local fields or spin–orbit coupling. The free electrons' damping isn't calculated, but taken as 0.1 eV. The transitions between bands are smeared by 0.1 eV, and their lifetimes, which would smooth peaks and dips, are left out.", "A reflectance is a flat surface's at normal incidence, and the colour is that of its mirror reflection in daylight. They and ε are means over polarisations. The film is free-standing and has that mean ε, and the sunlight is AM1.5G. The sphere is far smaller than the wavelength, and a value for a range is a mean over photon energy.", "The lowest plasmon is taken as the first energy at which ε₁ rises through zero with an ε₂ under 2, or under 5 if that zero is sharp. The strongest peak of energy loss can lie far higher. Over 8 eV ε₁ often grazes zero, so the plasmon can be many eV wide, and another zero could have counted. Its energy hasn't been tested against measurement."], "structure": {"cell": {"a": 6.44, "c": 5.225}, "sites": [["Hf", "8m", 0.159, 0.345, 0], ["Cu", "2a", 0, 0, 0.25], ["P", "2c", 0.5, 0.5, 0.25]], "relaxed_in": "r²SCAN", "starting_structure": "a calculated one from the Materials Project"}, "values": {"unscreened_plasma_energy_of_free_electrons_eV": 3.26, "least_unscreened_plasma_energy_over_polarisations_eV": 2.8, "polarisation_of_plasmon_and_onset": "along c", "lowest_plasmon_eV": 17.11, "interband_onset_eV": null, "reflectance_percent": {"450 nm": 53, "550 nm": 55, "633 nm": 56, "650 nm": 56}, "permittivity_at_633_nm": {"ε1": -1.3, "ε2": 19}, "interband_ε2": {"0.5 eV": 62, "0.75 eV": 57, "1 eV": 46, "1.25 eV": 31, "1.5 eV": 23, "2 eV": 18, "3 eV": 12, "5 eV": 9.1}, "plasmonic_quality_−ε1/ε2_at_633_nm": 0.07, "colour_CIELAB": {"L*": 79, "a*": -1, "b*": 2, "C*": 2}, "sunlight_absorbed_by_an_opaque_piece_percent": 41, "daylight_through_a_10_nm_film_percent": 24, "width_of_hyperbolic_range_eV": 0.0, "absorption_of_a_small_sphere_in_water_um2_per_um3": {"400 to 700 nm": 16, "700 to 1350 nm": 5.1}, "mean_interband_ε2_from_800_to_2500_nm": 42}, "ground_state": {"method": "r²SCAN", "program": "dft", "energy_above_hull_meV_per_atom": 60, "magnetic_order": "none"}, "notes_on_the_results": {"notes": ["The DFT code found the electrons' ground state again for the spectrum, with its own PAW datasets, at the structure that an earlier build had relaxed. The spectrum's ε₁ includes, at each photon energy, the part from the empty bands above those that are summed, and from the atoms' cores where their datasets allow that.", "The free electrons' plasma energy is 3.26 eV (2.8 across c and 4.0 along c). The plasmon is given for light polarised along c, where the crystal conducts best. That polarisation's ε₁ first rises through zero at 3.69 eV, but with an ε₂ of 9.0 that is too damped to count as a plasmon. The lowest zero that is sharp, or has little loss, is the plasmon at 17.11 eV.", "For light polarised along c, the ε₂ of the transitions between bands is already over 1 at 0.3 eV, the lowest energy that is looked at, so no onset is given. A clear window, in which it stays under 1 just above the plasmon, is looked for only where the plasmon lies under 5 eV.", "At 633 nm, by axis, ε is 4.0 + 20i across c and −12 + 17i along c. Depending on the polarisation, it reflects 50% across c and 67% along c, a contrast of 17 points.", "The absorption of a small sphere of it in water has no strong, clear peak between 0.5 and 5 eV, but rises to 53 μm² per μm³ by 5 eV. The sphere's plasmon needs ε₁ near −3.5 and a small ε₂.", "From 5.71 eV to 7.16 eV, ε₁ is negative for one polarisation and positive for another, and that is the widest of several such stretches. But to count as hyperbolic it has to be larger in size than ε₂ in both, and no such range is 0.05 eV wide. Within that stretch it comes nearest at 6.84 eV, where ε is 2.1 + 7.7i across c and −2.0 + 6.6i along c."]}, "run_times": {"this_property": ["r²SCAN single point with independent-particle optics (12 atoms, 300 k-points, 106 empty bands, k·p interpolation between 150 of the k-points): 3.0 min on 16 vCPUs (Intel Xeon)."]}}